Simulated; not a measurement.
{"formula": "SrLaCrO4", "space_group": "I4mm", "property": "effective masses", "method": {"name": "r²SCAN+U without spin–orbit coupling or phonons, as the bare bands' conductivity masses, averaged over each edge's carriers at 300 K", "program": "The DFT code and BoltzTraP2 26.3.1"}, "notes": ["A carrier's mass is the harmonic mean over directions.", "The distance to the next band is the least at one k-point, among the states within 0.1 eV of the edge.", "The moments are held in their order, which a real crystal may have lost at 300 K. Another order, even of nearly the same energy, can halve or double a heavy mass.", "Values are capped at 50 mₑ. A heavier mass is only rough, and the interpolation's noise can make it far too light.", "These masses can depend strongly on the U, and with the same U two codes differed by a quarter in one of our tests. Real carriers in such a crystal may hop as small polarons, which are left out.", "The remaining notes are on the crystal's structure and ground state.", "In our tests on oxides, the gap in r²SCAN with a U missed measured ones by 0.5 eV on average, and was about as often too wide as too narrow.", "r²SCAN+U can choose the wrong magnetic order, or give one to a crystal that really has none."], "caution": "Some of these results are doubtful; see the notes after them.", "structure": {"cell": {"a": 3.871, "c": 12.416}, "sites": [["Sr", "2a", 0, 0, 0], ["La", "2a", 0, 0, 0.2824], ["Cr", "2a", 0, 0, 0.6387], ["O", "2a", 0, 0, 0.4724], ["O", "2a", 0, 0, 0.804], ["O", "4b", 0, 0.5, 0.1458]], "relaxed_in": "r²SCAN+U (U = 1 eV on Cr)", "starting_structure": "a calculated one, made by putting other elements into a structure from the Materials Project or the Crystallography Open Database and relaxing it with the learned potential PET-OMat"}, "values": {"electron_mass_mₑ": 0.73, "electron_masses_by_direction_mₑ": {"in the ab plane": 0.64, "along c": 1.0}, "electron_density_of_states_mass_mₑ": 0.73, "effective_density_of_conduction_states_at_300_K_per_cm3": 1.6e+19, "distance_to_the_next_conduction_band_of_its_spin_eV": 0.51, "hole_mass_mₑ": 4.1, "hole_masses_by_direction_mₑ": {"in the ab plane": 2.7, "along c": "over 50"}, "hole_density_of_states_mass_mₑ": 6.9, "effective_density_of_valence_states_at_300_K_per_cm3": 4.6e+20, "distance_to_the_next_valence_band_of_its_spin_eV": 0.28}, "ground_state": {"method": "r²SCAN+U", "program": "dft", "energy_above_hull_meV_per_atom": 0, "magnetic_order": "antiferromagnetic"}, "notes_on_the_results": {"notes": ["Holes: 2.72 mₑ in the ab plane and 360 along c, with a harmonic mean of 4.06. Their density-of-states mass, with all bands and valleys, is 6.91 mₑ. At the edge's own wavevector, the next band of its spin lies 0.42 eV lower. Among the states within 0.1 eV of the edge, that vertical distance falls to about 0.28 eV.", "The magnetic cell is twice as large as the crystal's primitive cell. That folds the bands, so the next band can be the same one, brought from another wavevector."], "on_the_method": {"known_error": "We have no test on magnets or on bands as narrow as its holes', whose masses depend strongly on the functional and the U, and whose real carriers often hop as small polarons."}}, "run_times": {"this_property": ["r²SCAN+U single point with band energies, 5 runs (14 atoms, 200 k-points, spin-polarised): from 21 s (bands at 92 k-points) to 46 s (bands at 285 k-points) on 16 vCPUs (AMD EPYC), summing to 2.4 min.", "BoltzTraP2, band interpolation and Boltzmann transport (14 atoms, 8 bands, 399 irreducible k-points): 7 s on 4 vCPUs (AMD EPYC).", "Together these used 39 vCPU-minutes."]}}